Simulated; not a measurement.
{"formula": "Gd3WB7", "space_group": "Cmcm", "property": "Mössbauer parameters", "of": {"nucleus": "155Gd"}, "method": {"name": "r²SCAN", "program": "dft", "known_error": "In our tests its isomer shifts missed 17 measured ones by 0.02 mm/s on average, of a range of 0.7."}, "notes": ["The parameters are for atoms at rest. Velocities are for the γ ray of 86.5 keV. The coupling is eQVzz, for the ground level's tabulated quadrupole moment Q of +1270 mb (Stone, IAEA, INDC(NDS)-0833, 2021). A site's number counts its element's sites in the structure's order.", "The isomer shift is against a source in SmPd₃, from the density at the nucleus by a straight line that is fitted to the measured shifts of 17 sites. Thirteen of those sites are in closely related silicides, and none is in an oxide. In our tests on three metals, Vzz was 0.4 to 1.6 times the measured one.", "Spin–orbit coupling is left out, which can move the gradients at and beside Gd and W. In our tests it moved some heavy elements' by next to nothing, and Bi's in Bi₂Se₃ by over half.", "The gradients are those of the magnetic state, whose order, uneven filling of the orbitals or slight distortion can give a site a gradient or an asymmetry that the structure's symmetry forbids.", "Where the asymmetry is near 1, the signs and Vzz's axis say little.", "The remaining notes are on the crystal's structure and ground state.", "r²SCAN can choose the wrong magnetic order in a metal."], "structure": {"cell": {"a": 3.479, "b": 16.181, "c": 9.542}, "sites": [["Gd", "4c", 0, 0.2453, 0.25], ["Gd", "8f", 0, 0.1063, 0.5625], ["W", "4c", 0, 0.0551, 0.25], ["B", "4c", 0, 0.4603, 0.25], ["B", "8f", 0, 0.273, 0.532], ["B", "8f", 0, 0.3648, 0.6469], ["B", "8f", 0, 0.4785, 0.5929]], "relaxed_in": "r²SCAN", "starting_structure": "a calculated one from the Materials Project"}, "values": {"sites": {"Gd1": {"isomer_shift_mm_per_s": 0.38, "quadrupole_coupling_mm_per_s": 5.17, "Vzz_1e21_V_per_m2": 11.7, "asymmetry": 0.83, "Vzz_axis": "along b"}, "Gd2": {"isomer_shift_mm_per_s": 0.4, "quadrupole_coupling_mm_per_s": -3.64, "Vzz_1e21_V_per_m2": -8.26, "asymmetry": 0.93, "Vzz_axis": "at 82° to its shortest bond (to B)"}}, "mean_isomer_shift_mm_per_s": 0.4}, "ground_state": {"method": "r²SCAN", "program": "dft", "energy_above_hull_meV_per_atom": 10, "magnetic_order": "antiferromagnetic"}, "notes_on_the_results": {"notes": ["No hyperfine field is given, since in our tests at Eu and Gd its contact part was 3 to 8 times the whole measured field."]}, "run_times": {"this_property": ["r²SCAN single point with electric field gradients, 2 runs (44 atoms, spin-polarised): 89 s (108 k-points) and 2.4 min (176 k-points) on 16 vCPUs (AMD EPYC)."]}}